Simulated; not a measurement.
{"formula": "ZnSn2O5", "space_group": "Cmcm", "property": "elastic stiffness", "method": {"name": "r²SCAN, from the stresses under strains of about 1% with the atoms relaxed, at 0 K", "program": "dft", "known_error": "In our tests of r²SCAN on semiconductors and insulators without moments, the bulk modulus was typically 6% from the measured one (167 crystals), and the shear modulus 4%, mostly too high (57)."}, "notes": ["The constants are the independent ones, in Voigt's notation, with x along a and y in the plane of a and b.", "The first three moduli are a polycrystal's, as Hill's means of Reuss's and Voigt's bounds, and they give the sound speeds and the Debye temperature. The hydrostatic bulk modulus is a single crystal's, in the limit of zero pressure. The minimum conductivity is Cahill's estimate of what vibrations alone would carry in the same solid fully disordered, at high temperature, and isn't the crystal's.", "An elastically stable crystal can still have unstable vibrations.", "The values leave out spin–orbit coupling.", "The remaining notes are on the crystal's structure and ground state.", "The gap of an oxide of Zn, Cd, In or tetravalent Sn in r²SCAN is often half the real one."], "structure": {"cell": {"a": 3.937, "b": 10.326, "c": 10.28}, "sites": [["Zn", "4c", 0, 0.1823, 0.25], ["Sn", "8f", 0, 0.1368, 0.567], ["O", "4c", 0, 0.7752, 0.25], ["O", "8f", 0, 0.0513, 0.1135], ["O", "8f", 0, 0.3076, 0.06]], "relaxed_in": "r²SCAN", "starting_structure": "a calculated one from the Alexandria database"}, "values": {"bulk_modulus_GPa": 160, "shear_modulus_GPa": 58.1, "young_modulus_GPa": 155, "poisson_ratio": 0.34, "elastically_stable": true, "elastic_constants_GPa": {"C11": 253, "C12": 124, "C13": 103, "C22": 275, "C23": 99.8, "C33": 259, "C44": 47.7, "C55": 67.5, "C66": 35.7}, "density_g_per_cm3": 6.08, "hydrostatic_bulk_modulus_GPa": 160, "bulk_modulus_bounds_GPa": [160, 160], "shear_modulus_bounds_GPa": [55.4, 60.8], "universal_anisotropy_index": 0.49, "bulk_over_shear_modulus": 2.75, "young_moduli_along_x_y_z_GPa": [181, 203, 205], "linear_compressibilities_along_x_y_z_per_TPa": [2.1, 1.85, 2.31], "longitudinal_sound_speed_km_per_s": 6.25, "transverse_sound_speed_km_per_s": 3.09, "mean_sound_speed_km_per_s": 3.47, "debye_temperature_K": 439, "minimum_lattice_thermal_conductivity_W_per_m_K": 1.2}, "ground_state": {"method": "r²SCAN", "program": "dft", "energy_above_hull_meV_per_atom": 85, "magnetic_order": "none"}, "run_times": {"this_property": ["r²SCAN relaxation in a fixed cell for the elastic constants, 6 runs (16 atoms, 80 k-points): from 11 s (2 steps) to 45 s (5 steps) on 4 vCPUs, summing to 2.6 min.", "r²SCAN relaxation in a fixed cell for the elastic constants (16 atoms, 80 k-points, 5 steps): 11 s on 16 vCPUs (AMD EPYC).", "Together these used 13 vCPU-minutes."]}}